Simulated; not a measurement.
{"step": "Sc(cyclo[CCHCHCHCH])* → Sc* + cyclo[CCHCHCHCH]*", "covered_by": "Al*, 16 in the cell, or 13.8 a nm²", "face": "Al₃Sc(111)", "about": "Part of a network of reactions for the thermal atomic layer deposition of Al3Sc on itself. The slab was cut from the crystal at rev-vdW-DF2's lattice (a = 4.094 Å), and is 7.3 Å thick, with its lowest 50% of atoms held and Al and Sc outermost. In rev-vdW-DF2 it had the lowest surface energy of 9 endings of 5 low-index faces that aren't polar, each in its smallest cell, at chemical potentials midway between those of the film's equilibria with its two neighbouring solids. In rev-vdW-DF2's tests of this slab with Cl, CO and an adatom, a finer k-mesh than the energies' moved an energy of adsorption by up to 0.03 eV (2.3%), a wider cell (where the site was the same) by 0.04 eV (2.8%), and more held layers by 0.11 eV (7.6%), where the percentages are of those energies' mean size.", "method": "Plane-wave PAW DFT in our DFT code. rev-vdW-DF2 made the structures and vibrations, from starts that learned potentials proposed, and r²SCAN+rVV10, optB88-vdW and RPBE are single points on those structures. optB88-vdW is close kin to rev-vdW-DF2, so their agreement shows little. RPBE has no dispersion, so it binds large fragments too weakly, to the slab and to each other. A star marks what is adsorbed. Energies are electronic, with no zero-point energy unless they say so. PET-MAD ran with D3 dispersion. The slab is Al48Sc16, with its lowest 32 atoms held, in a cell of 1.16 nm² by 27.5 Å, with a dipole correction. Its k-mesh is 2×2 shifted for structures and 3×3 shifted for energies, which are extrapolated from a Gaussian smearing of 0.2 eV. Each energy had a search for lower electronic states. rev-vdW-DF2's also tested for a magnet, and the other methods have spin only where it found one. In a bond or a structure the slab's atoms are marked (s) and the layer's (l), and z is from the slab's highest atom under the layer alone. Atoms count as bonded within 1.22 times the sum of their covalent radii plus 0.1 Å, and hollows of different stacking aren't told apart. Wavenumbers are with the slab held still, so by the reduced mass the stretch of a bond to one of its atoms is too low, by up to about half where that atom is much the lighter. The layer is held still too, so the stretch of a heavy atom's bond to one of its light atoms can be several times too low. The layer serves as the surface. Its atoms stay near their places in the lowest arrangement found in which all touch the slab, and none of the slab's moves by over about 1.8 Å. Each energy is taken against that layer alone. Whatever the equation names is added to the whole layer. Whether such a layer would form, or last at a process's temperature, isn't tested here. Each reactant and product is at its lowest found, in a cell of its own with the whole layer.", "the_layer_alone_in_rev-vdW-DF2": {"copies_by_their_bonds": {"Al to 2 Al and 1 Sc": 12, "Al to 3 Al": 4}, "contacts_of_bonding_length_between_copies": {"Al–Al": 48}}, "search": "The learned potential PET-MAD began 32 scans, and refined the lowest. DFT tried 3 of its lowest paths, and a lower one may exist. Moves between sites are taken to be faster than the step.", "known_errors": ["Against 15 barriers of small molecules on Ru, Rh, Ir and NiAl, derived from measurements (three are those of functionals that match molecular beams, one of them RPBE), the mean absolute error was 0.41 eV (46% of the mean size) in rev-vdW-DF2, 0.50 (55%) in r²SCAN+rVV10, 0.35 (39%) in optB88-vdW and 0.16 (18%) in RPBE. On average rev-vdW-DF2 put the 7 from the gas 0.56 eV (77%) too low, the 5 splittings on the surface 0.29 eV (31%) too low and the 3 recombinations 0.28 eV (22%) too high. In rev-vdW-DF2, 29 differences between them of over 0.2 eV (0.87 on average) were 58% off, and 86% had the right sign. So rev-vdW-DF2 missed our pass mark (0.2 eV and 25%, with differences under 50% off and 85% right in sign). RPBE met it. Trends between faces are barely tested. No measured case had a halogen, a precursor or a large ligand, or was on Mo or a silicide.", "In all 26 whole reactions that were checked against tabulated enthalpies (of metal halides, carbonyls and RuO₄), all four methods put the way from the gaseous precursor to the film too far uphill, by a mean 1.6 to 1.9 eV a molecule (47% to 57% of the mean size). Their spread doesn't show this error, and how it's shared among the steps is unknown.", "That check is of clean faces. Among spectators only two values were checked, water's binding among O on Ru and CO's barrier to burning among O on Rh (with 0.44 of a layer, against the measured 0.5), and the mean absolute error was 0.18 eV (20% of the mean size) in rev-vdW-DF2, 0.33 (37%) in r²SCAN+rVV10, 0.18 (21%) in optB88-vdW and 0.27 (30%) in RPBE. These are too few for a pass.", "A lower arrangement may exist. A fragment that is no step's reactant has seldom had such a start.", "Of 161 random states and tops on covered faces, a search twice as long from another seed found one lower by over 0.1 eV for 29 (18%), by 1.12 eV at most, and only a higher one for 25. It found one for 1 of the 2 that had none.", "In 14 random cases with no spin in the narrower cells, VASP's r²SCAN+rVV10 gave the saddles' heights over their two ends within 0.008 eV of this program's on average (1.0% of their mean size), and 0.04 eV at worst."], "outcome": "The top is a saddle that was converged on DFT's forces, with a negative curvature along its mode. DFT relaxations from its two sides gave the structures before and after it. Those could stop at 0.05 eV/Å, so either may be a shelf and no true minimum. It's the highest point of a path of several stages, not all of which DFT followed.", "top_above_the_reactants_eV": {"covered": {"rev-vdW-DF2": 2.41, "r²SCAN+rVV10": 2.5, "optB88-vdW": 2.49, "RPBE": 2.7, "range": "0.29 eV, 11% of their mean size (0.09 eV without RPBE)"}, "clean": {"rev-vdW-DF2": 1.77, "r²SCAN+rVV10": 2.02, "optB88-vdW": 1.75, "RPBE": 1.96}}, "top_above_the_products_eV": {"covered": {"rev-vdW-DF2": 0.41, "r²SCAN+rVV10": 0.34, "optB88-vdW": 0.46, "RPBE": 0.36, "range": "0.12 eV, 31% of their mean size (0.12 eV without RPBE)"}, "clean": {"rev-vdW-DF2": 0.57, "r²SCAN+rVV10": 0.68, "optB88-vdW": 0.54, "RPBE": 0.6}}, "reaction_energy_eV": {"covered": {"rev-vdW-DF2": 2.0, "r²SCAN+rVV10": 2.16, "optB88-vdW": 2.02, "RPBE": 2.34, "range": "0.34 eV, 16% of their mean size (0.16 eV without RPBE)", "signs": "agree"}, "clean": {"rev-vdW-DF2": 1.2, "r²SCAN+rVV10": 1.34, "optB88-vdW": 1.21, "RPBE": 1.36}}, "rise_of_the_top_from_the_clean_face_eV": {"rev-vdW-DF2": 0.75, "r²SCAN+rVV10": 0.75, "optB88-vdW": 0.72, "RPBE": 0.6, "range": "0.15 eV, 21% of their mean size (0.03 eV without RPBE)", "signs": "agree"}, "rates": {"about": "By transition-state theory, at kT/h over the highest in free energy of the top and the two sides, with no tunnelling, diffusion or count of equivalent paths. Where two fragments meet, a constant is per site, and is to be multiplied by both coverages. The adsorbate's atoms vibrate harmonically on a rigid slab, with imaginary modes and those under 50 cm⁻¹ raised to that, which understates the entropy of what is loosely bound. They leave out the layer's own vibrations and the entropy of its arrangements.", "°C": [200, 300, 400], "forward": {"rev-vdW-DF2_zero_point_change_to_the_top_eV": -0.06, "rev-vdW-DF2_prefactor_over_the_top_at_300_°C_per_s": "6.0e+12", "log10_rate_constant_per_s": {"rev-vdW-DF2": [-12.3, -7.9, -4.7], "r²SCAN+rVV10": [-13.3, -8.7, -5.5], "optB88-vdW": [-13.1, -8.6, -5.3], "RPBE": [-15.4, -10.5, -7.0], "range": [3.1, 2.6, 2.3], "range_without_RPBE": [1.0, 0.8, 0.8]}}, "backward": {"rev-vdW-DF2_zero_point_change_to_the_top_eV": -0.02, "rev-vdW-DF2_prefactor_over_the_top_at_300_°C_per_s": "5.4e+12", "log10_rate_constant_per_s": {"rev-vdW-DF2": [8.6, 9.4, 9.9], "r²SCAN+rVV10": [9.3, 9.9, 10.3], "optB88-vdW": [8.0, 8.8, 9.4], "RPBE": [9.1, 9.8, 10.2], "range": [1.3, 1.1, 0.9], "range_without_RPBE": [1.3, 1.1, 0.9]}}}, "in_rev-vdW-DF2": {"apart": {"Sc(cyclo[CCHCHCHCH])*": "Sc to 4 Al; C to 1 Al", "Sc*": "Sc to 4 Al", "cyclo[CCHCHCHCH]*": "C to 1 Al (×3)"}, "along_the_path": {"before": {"eV_against_the_top_on_the_structures_mesh": -0.79, "parting_Sc1–C2_Å": 2.25, "bonded": "Sc to 4 Al; C to 1 Al (×2)"}, "top": {"eV_against_the_top_on_the_structures_mesh": 0.0, "parting_Sc1–C2_Å": 3.25, "bonded": "Sc to 4 Al; C to 1 Al (×3)"}, "after": {"eV_against_the_top_on_the_structures_mesh": -0.47, "parting_Sc1–C2_Å": 4.67, "bonded": "Sc to 5 Al; C to 1 Al (×3)"}}, "at_the_top": {"bonds_to_the_slab_Å": {"Sc1–Al(l)": [2.69, 2.69, 2.83, 3.17], "C2–Al(l)": [2.05], "C3–Al(l)": [2.29], "C9–Al(l)": [2.28]}, "own_bonds_Å": {"C2–C3": 1.45, "C3–C5": 1.43, "C5–C7": 1.39, "C2–C9": 1.45, "C7–C9": 1.44}, "bader_charge_e": -0.59, "bader_charges_e": {"Sc1": 0.96, "C2": -0.79, "C3": -0.37, "C5": -0.06, "C7": -0.06, "C9": -0.39}, "work_function_eV": {"the_layer_alone": 4.29, "with_it": 3.38}, "wavenumbers_cm-1": "79i 93 103 130 139 169 186 225 257 572 583 712 743 774 820 838 876 985 1004 1045 1094 1123 1259 1292 1363 1436 3056 3058 3102 3120", "structure_Å": "Sc1 0.00 0.00 4.40; C2 0.01 -3.24 4.12; C3 1.13 -4.05 4.57; H4 2.15 -3.67 4.63; C5 0.64 -5.19 5.28; H6 1.26 -5.95 5.75; C7 -0.75 -5.15 5.27; H8 -1.42 -5.89 5.71; C9 -1.16 -3.99 4.53; H10 -2.16 -3.56 4.59; Al(l) -0.04 2.59 2.56; Al(l) 1.61 0.29 2.26; Al(l) -1.60 0.23 2.25; Al(l) 0.14 -2.05 2.45; Al(l) 1.60 -4.65 2.41; Al(l) -1.66 -4.67 2.42"}}, "doubts": ["Some of these results are doubtful; see the notes after them."], "notes_on_the_results": {"doubts": ["Sc(cyclo[CCHCHCHCH])* moves an atom of the slab or the layer by 0.88 Å, so it doesn't simply lie on the face as that was cut.", "The clean face's top had the program's warning on its electronic state: unconfirmed state."]}, "run_times": ["a search for a fragment's layers with the learned potential PET-MAD (84 atoms): 1,716 s on 16 vCPUs (AMD EPYC).", "anneals by molecular dynamics, and relaxations with a learned potential, and not DFT (80 atoms): 52 s on one shared H100.", "relaxations with a learned potential, and not DFT (80 atoms): 1 s on one shared H100.", "rev-vdW-DF2 relaxation of a slab in our DFT code, 4 runs (80 atoms): 39 to 57 s each on 16 vCPUs (AMD EPYC, Intel Xeon).", "rev-vdW-DF2 single point on a slab in our DFT code, with a search for lower electronic states, 4 runs (80 to 90 atoms): 17 to 466 s each on 16 vCPUs (AMD EPYC, Intel Xeon).", "a search for a fragment's poses with the learned potential PET-MAD (90 atoms): 748 s on 16 vCPUs (Intel Xeon).", "a search for a step's saddles with the learned potential PET-MAD (90 atoms): 1,859 s on 16 vCPUs (AMD EPYC).", "rev-vdW-DF2 search for a saddle and its ends in our DFT code, with the learned potential PET-MAD choosing the steps (90 atoms): 1,988 s on 16 vCPUs (Intel Xeon).", "r²SCAN+rVV10 single point on a slab in our DFT code, with a search for lower electronic states, 2 runs (80 to 90 atoms): 192 to 342 s each on 16 vCPUs (Intel Xeon).", "optB88-vdW single point on a slab in our DFT code, with a search for lower electronic states, 2 runs (80 to 90 atoms): 31 to 52 s each on 16 vCPUs (AMD EPYC, Intel Xeon).", "RPBE single point on a slab in our DFT code, with a search for lower electronic states, 2 runs (80 to 90 atoms): 34 to 74 s each on 16 vCPUs (Intel Xeon).", "rev-vdW-DF2 force constants of an adsorbate by finite differences in our DFT code, 2 runs (90 atoms): 295 to 748 s each on 16 vCPUs (AMD EPYC, Intel Xeon)."]}